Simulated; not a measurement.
{"material": "amorphous Ti₀.₆Ta₀.₄O₂.₂ on GaN", "family": "amorphous insulators on GaN and silicon carbide", "design": {"channel": "GaN", "host": "Ti", "guest": "Ta", "share": 0.4, "nitrogen": 0}, "what": "one cell of amorphous Ti₀.₆Ta₀.₄O₂.₂", "formula": "Ta12Ti18O66", "method": "Quenched from the melt with the learned potential PET-MAD, which also gave the vibrations, and relaxed with its cell in r²SCAN (our DFT code). The gap with vibrations is from one snapshot, so its difference from the gap at rest is noisy. A gap is at Γ. It passes over one filled level for every 20 anions, and up to as many empty ones that are spread over fewer than ten atoms. The optical permittivity is from r²SCAN in VASP.", "check_against_measurements": {"summary": "Barriers for holes were compared with 18 photoemission values from three groups, mostly of simple oxides on GaN. A change of insulator within one group's values was 0.63 eV off, against 1.03 eV for predicting no change, but among the metal oxides alone it was hardly better than predicting no change. Barriers for electrons failed the same check (1.6 eV off, no better than no change), and oxynitrides, the interface's own dipole and the other properties are unchecked.", "properties": {"barrier for holes": {"bar": "missed, with an error in a change of 0.63 eV, where 0.5 was allowed and predicting no change gives 1.03", "least_change_taken_as_resolved": "0.65 eV"}}, "failed": {"barrier for electrons": "an error in a change of 1.63 eV, against a bar of 0.50 and 1.60 for predicting no change"}}, "known_limit": "Against 12 measured cases on GaN and SiC, ten of this method's conduction edges were within about 0.8 eV, as often high as low. MgO's was about 3 eV too low, and that of an oxide of Al and Ti 1.5 eV too high. So a change in the barrier for electrons between insulators was no better than predicting none.", "caveats": ["By our own rule, a cell is partly crystallised if its cations' strongest Bragg peak is over half a perfect crystal's. Glassy ones have 0.15 to 0.4 of it, and some lie between.", "The hybrid's gaps of these glasses can miss those of real films by about 2 eV either way. Silica's is 9.9 eV against a measured 8.9 (Afanas'ev and Stesmans, 2000), and MgO's barriers on GaN are 2.3 eV for holes and 0.1 for electrons, against a measured 1.2 and 2.8 (Supardan and colleagues, 2019)."], "quench_ps": 14.7, "partly_crystallised": false, "density_g_cm3": 4.961, "optical_permittivity_zz": 4.373, "gap_ev": {"r2scan": 3.663, "hse06": 4.825, "dielectric_dependent_pbe0": 5.387, "dielectric_dependent_pbe0_with_vibrations": 5.219}, "cations": {"Ta": {"anions_around": 5.583, "median_bond_angstrom": 1.952}, "Ti": {"anions_around": 5.167, "median_bond_angstrom": 1.886}}, "largest_force_left_ev_angstrom": 0.049, "structure_from_learned_potential": {"lattice_angstrom": [[11.098, 0.0, 0.0], [0.0, 11.098, 0.0], [0.0, 0.0, 11.098]], "sites_fractional": [["Ti", 0.5787, 0.8045, 0.1114], ["Ta", 0.2939, 0.9836, 0.0871], ["O", 0.8784, 0.1574, 0.4724], ["Ta", 0.2145, 0.1477, 0.3617], ["O", 0.7574, 0.336, 0.0175], ["O", 0.3572, 0.6201, 0.9682], ["O", 0.8469, 0.6726, 0.3988], ["Ti", 0.6637, 0.3537, 0.1521], ["O", 0.2431, 0.309, 0.3613], ["O", 0.39, 0.5139, 0.3766], ["O", 0.3498, 0.0857, 0.9635], ["O", 0.2694, 0.8685, 0.92], ["Ta", 0.3822, 0.4605, 0.013], ["O", 0.5466, 0.6814, 0.2205], ["O", 0.987, 0.8544, 0.2675], ["O", 0.18, 0.8545, 0.1375], ["O", 0.9548, 0.4517, 0.1158], ["O", 0.3725, 0.109, 0.4589], ["O", 0.061, 0.7821, 0.4746], ["O", 0.9297, 0.8507, 0.045], ["Ta", 0.688, 0.956, 0.4701], ["O", 0.2351, 0.9371, 0.3756], ["Ti", 0.0225, 0.4524, 0.5132], ["O", 0.7359, 0.5011, 0.2384], ["Ti", 0.9237, 0.7343, 0.5315], ["O", 0.4415, 0.1515, 0.7373], ["Ti", 0.5924, 0.0364, 0.7598], ["O", 0.8554, 0.069, 0.1517], ["O", 0.1726, 0.1429, 0.8011], ["O", 0.744, 0.7692, 0.189], ["Ta", 0.5074, 0.4457, 0.4739], ["Ti", 0.5284, 0.1726, 0.4744], ["Ti", 0.1335, 0.8121, 0.3176], ["Ti", 0.4342, 0.3421, 0.7214], ["O", 0.2832, 0.4639, 0.1591], ["O", 0.6263, 0.1295, 0.8881], ["O", 0.5365, 0.3074, 0.3712], ["Ti", 0.8896, 0.4322, 0.2834], ["O", 0.279, 0.3239, 0.7021], ["O", 0.4003, 0.6968, 0.7338], ["O", 0.6284, 0.5566, 0.4547], ["Ti", 0.8899, 0.1347, 0.3061], ["Ti", 0.2869, 0.6251, 0.6073], ["Ti", 0.0796, 0.8461, 0.9901], ["O", 0.8243, 0.2836, 0.255], ["O", 0.9171, 0.7543, 0.7184], ["O", 0.9423, 0.0798, 0.7116], ["Ta", 0.0216, 0.6184, 0.7851], ["O", 0.9672, 0.5791, 0.6039], ["O", 0.7248, 0.9329, 0.7843], ["O", 0.0159, 0.9238, 0.8433], ["O", 0.4166, 0.4923, 0.6175], ["O", 0.0304, 0.3228, 0.614], ["Ti", 0.9967, 0.1659, 0.5803], ["Ti", 0.1689, 0.3263, 0.826], ["O", 0.5579, 0.7485, 0.9619], ["O", 0.5429, 0.3094, 0.5911], ["O", 0.4707, 0.9315, 0.8117], ["O", 0.2618, 0.3507, 0.9549], ["O", 0.6451, 0.0825, 0.6005], ["O", 0.0517, 0.1448, 0.2938], ["Ta", 0.4055, 0.7681, 0.8783], ["O", 0.1153, 0.4753, 0.7961], ["Ti", 0.3291, 0.0528, 0.8017], ["Ti", 0.8544, 0.8962, 0.1837], ["O", 0.8317, 0.893, 0.5653], ["O", 0.2794, 0.9584, 0.6644], ["O", 0.0143, 0.28, 0.9065], ["O", 0.5081, 0.9234, 0.5341], ["O", 0.4678, 0.4092, 0.8644], ["O", 0.2856, 0.0983, 0.209], ["O", 0.8604, 0.1065, 0.9337], ["O", 0.807, 0.976, 0.3435], ["O", 0.6752, 0.9482, 0.0713], ["O", 0.6243, 0.1949, 0.1445], ["Ti", 0.8739, 0.9166, 0.7314], ["Ta", 0.6867, 0.6594, 0.3216], ["Ta", 0.0232, 0.0956, 0.8872], ["O", 0.0756, 0.6967, 0.9249], ["O", 0.3232, 0.7502, 0.5074], ["O", 0.1876, 0.6585, 0.2909], ["O", 0.1669, 0.6765, 0.6976], ["O", 0.6482, 0.8027, 0.4128], ["O", 0.1332, 0.113, 0.513], ["O", 0.8975, 0.5247, 0.8687], ["Ta", 0.3441, 0.92, 0.5177], ["Ta", 0.7165, 0.1045, 0.032], ["O", 0.6105, 0.0786, 0.3737], ["Ta", 0.2276, 0.4951, 0.3163], ["O", 0.4363, 0.8952, 0.1205], ["Ti", 0.908, 0.4012, 0.9752], ["O", 0.5255, 0.4255, 0.1028], ["O", 0.8733, 0.4254, 0.4453], ["O", 0.1144, 0.0349, 0.0164], ["O", 0.19, 0.521, 0.5053], ["O", 0.0571, 0.4501, 0.3343]]}, "structure_after_r2scan": {"lattice_angstrom": [[11.097, 0.168, -0.226], [0.168, 11.087, 0.012], [-0.226, 0.012, 11.131]], "sites_fractional": [["Ti", 0.5786, 0.8029, 0.1179], ["Ta", 0.2924, 0.9843, 0.0907], ["O", 0.8812, 0.1657, 0.4613], ["Ta", 0.2126, 0.1467, 0.3626], ["O", 0.7525, 0.3756, 0.996], ["O", 0.3493, 0.6156, 0.966], ["O", 0.8488, 0.6775, 0.4027], ["Ti", 0.6757, 0.367, 0.1326], ["O", 0.2403, 0.3077, 0.3624], ["O", 0.394, 0.5071, 0.3821], ["O", 0.3482, 0.0842, 0.9679], ["O", 0.2687, 0.87, 0.9247], ["Ta", 0.3782, 0.4573, 0.0158], ["O", 0.5442, 0.6835, 0.2288], ["O", 0.9878, 0.8677, 0.275], ["O", 0.1798, 0.8583, 0.1413], ["O", 0.9572, 0.4588, 0.1095], ["O", 0.3651, 0.1047, 0.4713], ["O", 0.072, 0.7789, 0.4752], ["O", 0.9292, 0.8392, 0.0514], ["Ta", 0.6888, 0.9561, 0.4616], ["O", 0.2369, 0.9378, 0.3807], ["Ti", 0.0304, 0.4553, 0.5105], ["O", 0.74, 0.5089, 0.234], ["Ti", 0.9341, 0.7384, 0.5297], ["O", 0.4317, 0.1399, 0.7346], ["Ti", 0.5802, 0.0164, 0.7409], ["O", 0.8548, 0.0627, 0.1461], ["O", 0.1679, 0.1418, 0.8021], ["O", 0.7409, 0.7689, 0.201], ["Ta", 0.5144, 0.4389, 0.4818], ["Ti", 0.5223, 0.1649, 0.4766], ["Ti", 0.1378, 0.8158, 0.3218], ["Ti", 0.4321, 0.3369, 0.7255], ["O", 0.283, 0.465, 0.1609], ["O", 0.6212, 0.1112, 0.8714], ["O", 0.5354, 0.2995, 0.38], ["Ti", 0.8954, 0.4365, 0.2762], ["O", 0.2763, 0.3253, 0.7062], ["O", 0.4063, 0.6923, 0.7385], ["O", 0.6356, 0.5464, 0.4568], ["Ti", 0.8896, 0.1383, 0.2959], ["Ti", 0.2941, 0.6239, 0.6089], ["Ti", 0.0766, 0.8485, 0.9948], ["O", 0.8281, 0.289, 0.2386], ["O", 0.9289, 0.761, 0.7117], ["O", 0.9411, 0.0843, 0.7078], ["Ta", 0.0297, 0.6234, 0.7852], ["O", 0.9744, 0.5797, 0.6027], ["O", 0.723, 0.9235, 0.7678], ["O", 0.0045, 0.9275, 0.85], ["O", 0.4222, 0.488, 0.6217], ["O", 0.035, 0.325, 0.6115], ["Ti", 0.9967, 0.1697, 0.5766], ["Ti", 0.1694, 0.3231, 0.83], ["O", 0.5533, 0.7391, 0.9721], ["O", 0.5397, 0.2993, 0.5988], ["O", 0.4672, 0.9236, 0.819], ["O", 0.2614, 0.3405, 0.9628], ["O", 0.6504, 0.0835, 0.5858], ["O", 0.0505, 0.1471, 0.2876], ["Ta", 0.4024, 0.7631, 0.8828], ["O", 0.1162, 0.4748, 0.8063], ["Ti", 0.3254, 0.0466, 0.8081], ["Ti", 0.852, 0.893, 0.1829], ["O", 0.8432, 0.8983, 0.5563], ["O", 0.2677, 0.9499, 0.6714], ["O", 0.0104, 0.284, 0.9027], ["O", 0.5062, 0.9253, 0.5788], ["O", 0.4636, 0.4015, 0.8703], ["O", 0.2851, 0.0981, 0.2134], ["O", 0.8549, 0.116, 0.9302], ["O", 0.7957, 0.9858, 0.3382], ["O", 0.6758, 0.9401, 0.0678], ["O", 0.6378, 0.2061, 0.1169], ["Ti", 0.8745, 0.9211, 0.7235], ["Ta", 0.685, 0.6567, 0.3307], ["Ta", 0.018, 0.102, 0.8842], ["O", 0.0846, 0.7009, 0.9255], ["O", 0.3288, 0.7509, 0.512], ["O", 0.1919, 0.6606, 0.2928], ["O", 0.175, 0.6709, 0.7001], ["O", 0.6407, 0.8008, 0.4244], ["O", 0.1301, 0.1125, 0.511], ["O", 0.8997, 0.5426, 0.862], ["Ta", 0.3436, 0.9205, 0.5329], ["Ta", 0.7123, 0.0937, 0.0171], ["O", 0.576, 0.0552, 0.3692], ["Ta", 0.2305, 0.4957, 0.3165], ["O", 0.4378, 0.8973, 0.1289], ["Ti", 0.9097, 0.4163, 0.9655], ["O", 0.525, 0.4335, 0.107], ["O", 0.8804, 0.4266, 0.4362], ["O", 0.1121, 0.0378, 0.0154], ["O", 0.195, 0.5215, 0.5051], ["O", 0.0599, 0.4584, 0.3308]]}, "run_times": ["r²SCAN and HSE06 on the channel's crystal in our DFT code (4 atoms): 11 s on 16 vCPUs (Intel Xeon).", "melt, quench and vibrations of the glass with PET-MAD, 6 runs (96 atoms): 2,387 to 5,076 s each on 4 vCPUs (AMD EPYC).", "r²SCAN relaxation of the glass in our DFT code, 6 runs (96 atoms): 138 to 1,057 s each on 16 vCPUs (AMD EPYC, Intel Xeon).", "levels of the glass in our DFT code, once with HSE06 and twice with dielectric-dependent PBE0, 6 runs (96 atoms): 223 to 655 s each on 16 vCPUs (AMD EPYC, Intel Xeon).", "melt and quench of the insulator on the channel with PET-MAD, 10 runs (289 atoms): 790 to 1,932 s each on 16 vCPUs (AMD EPYC, Intel Xeon).", "r²SCAN relaxation of the stack in our DFT code, 10 runs (379 atoms): 419 to 1,369 s each on 16 vCPUs (AMD EPYC, Intel Xeon)."]}